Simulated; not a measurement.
{"formula": "Ag2AlCl6", "space_group": "C2/c", "property": "plasma frequency and Fermi velocity", "method": {"name": "r²SCAN+rVV10", "program": "The DFT code and BoltzTraP2 26.3.1", "known_error": "In our tests on 28 metals, its plasma frequencies missed the measured ones by 13% in the median and were mostly too high, most of all in the magnets Fe and FeSn, at 1.7 and 2.6 times the measured."}, "notes": ["BoltzTraP2 interpolated the bands from 382 irreducible k-points. The sums over the Fermi surface are at 300 K, without spin–orbit coupling. The plasma frequency is Drude's, unscreened. All electrons are taken to have one mean free path λ, which isn't calculated. Correlations that make electrons heavier are left out."], "caution": "Some of these results are doubtful; see the notes after them.", "structure": {"cell": {"a": 11.976, "b": 15.493, "c": 5.084, "beta": 114.6}, "sites": [["Ag", "8f", 0.1353, 0.0897, 0.1042], ["Al", "4e", 0, 0.6666, 0.25], ["Cl", "8f", 0.1132, 0.4129, 0.6179], ["Cl", "8f", 0.12, 0.2553, 0.1109], ["Cl", "8f", 0.1307, 0.0789, 0.6026]], "relaxed_in": "r²SCAN+rVV10", "starting_structure": "a calculated one from the Alexandria database"}, "values": {"plasma_frequency_eV": 2.05, "rms_fermi_velocity_1e5_m_per_s": 3.44, "resistivity_times_mean_free_path_1e-16_ohm_m2": 40.8, "lowest_plasma_frequency_eV": 0.21, "highest_plasma_frequency_eV": 3.53, "resistivity_times_mean_free_path_along_best_axis_1e-16_ohm_m2": 13.7, "resistivity_times_mean_free_path_along_worst_axis_1e-16_ohm_m2": null}, "ground_state": {"method": "r²SCAN+rVV10", "program": "dft", "energy_above_hull_meV_per_atom": 12, "magnetic_order": "none"}, "notes_on_the_results": {"notes": ["The plasma frequency is 3.53 eV along c, 0.28 along b and 0.21 normal to the bc plane, with a root mean square of 2.05. On their own k-mesh, these sums have 0.32 states per eV and atom at the Fermi level.", "The resistivity times λ is 13.7 × 10⁻¹⁶ Ω m² along c, 2100 along b and 3400 normal to the bc plane, with a harmonic mean of 40.8. A product of over 999 isn't given as a value, since it is only rough, and the k-mesh's noise can make it far too low.", "Its free electrons move almost only along one direction. Such a metal often opens a gap by a Peierls distortion, which needs a larger cell or less symmetry than the relaxation allows.", "The remaining notes are on the crystal's structure and ground state.", "Started from a learned potential's guess instead, DFT relaxes the crystal into another form, with space group C2/c and 23.71 Å³ per atom, which is 5 meV per atom lower.", "By the formula's charges, there are holes on its Ag or its anions, which r²SCAN+rVV10 may spread too far. So the real crystal may have moments or a gap, as most other salts with such holes do in our calculations."]}, "run_times": {"this_property": ["r²SCAN+rVV10 single point with band energies, 5 runs (18 atoms, 112 k-points): from 14 s (bands at 58 k-points) to 78 s (bands at 320 k-points) on 16 vCPUs (Intel Xeon), summing to 3.3 min.", "BoltzTraP2, band interpolation and Boltzmann transport, 3 runs (18 atoms, 6 bands): from 2 s (58 irreducible k-points) to 3 s (382 irreducible k-points) on 4 vCPUs (Intel Xeon), summing to 7 s.", "Together these used 53 vCPU-minutes."]}}